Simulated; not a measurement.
{"formula": "EuF2", "space_group": "Fm-3m", "property": "relaxed structure and ground state", "method": {"name": "PBE+D3", "program": "dft", "in_general": "The crystal is relaxed with density functional theory in a plane-wave PAW code, using PBE+D3, with spin. That is PBE, a GGA functional, with the D3(BJ) correction for dispersion forces. DFT starts from a learned potential's guess (PET-MAD or PET-OMat) where that lies near the starting structure, and from the starting structure too where the guess goes far. A few collinear magnetic orders are tried wherever a moment survives, and the relaxation keeps the starting symmetry unless such an order lowers it. All this is at 0 K, for perfectly ordered crystals, without zero-point energy, spin–orbit coupling or a Hubbard U.", "caveats": ["The ground state's runs didn't search the filling of the open d or f shell, so a state of lower energy, perhaps with a gap, may have been missed."]}, "caution": "Some of these results are doubtful; see the notes after them.", "values": {"volume_Å3_per_atom": 16.56, "density_g_per_cm3": 6.35, "formation_energy_eV_per_atom": -3.808, "band_gap_eV": 0.0, "magnetic_order": "ferromagnetic", "net_spin_moment_μB_per_formula_unit": 7.0, "largest_atomic_spin_moment_μB": 6.74}, "structure": {"cell": {"a": 5.836}, "sites": [["Eu", "4a", 0, 0, 0], ["F", "8c", 0.25, 0.25, 0.25]], "relaxed_in": "PBE+D3", "starting_structure": "a measured one from the Crystallography Open Database", "before_relaxation": {"space_group": "Fm-3m", "cell": {"a": 5.796}, "sites": [["Eu", "4a", 0, 0, 0], ["F", "8c", 0.25, 0.25, 0.25]]}}, "measured": ["Measured at an unlisted temperature: a = 5.796 Å (Naturwissenschaften 26, 495, 1938; COD 1010395). Cells that old were often given in kX units, and so may be 0.2% too short. The relaxed volume is 2.1% larger."], "notes_on_the_results": {"notes": ["Relaxed EuF₂: space group Fm-3m, 3 atoms in the primitive cell, 16.56 Å³ per atom, 6.35 g/cm³", "Neighbours: Eu has 8 F at 2.53 Å [EuF₈ cube]. F has 4 Eu at 2.53 Å.", "Formation energy: −3.808 eV per atom, from bcc Eu (space group Im-3m, antiferromagnetic in PBE+D3) and F₂ molecules.", "Magnetism: undecided, since the lowest states are too close to rank with confidence. One has opposed spins and no net moment, and the results here are for another, which is ferromagnetic, with a net moment of 7.00 μB per formula unit (μ₀M = 1.642 T). The moments within atomic spheres, whose radii are about 0.4 of each atom's shortest bond and so grow with it, are Eu 6.74 μB.", "This is the lowest state found from 12 collinear starts. On the structure relaxed from parallel spins, rougher runs with fewer k-points give the states these energies in meV per Eu, by the share of Eu–Eu pairs that are opposed: parallel, 0; half at 4.13 Å and all at 5.84 Å, +0.3; 2/3 at 4.13 Å and 1/3 at 5.84 Å, +0.6; 2/3 at 4.13 Å and none at 5.84 Å, +0.8. With the full k-points, and relaxed only where that promised a gain, the best other state lies 0.9 meV per Eu higher.", "Band gap (PBE+D3): none, as the valence and conduction bands overlap, by at least 0.09 eV. The density of states at the Fermi level, averaged over about 0.1 eV, is 0.15 per eV per atom. Its spin polarisation is 97%, in favour of the majority spin. It is on the verge of being a half-metal, and isn't counted as one: the minority spin has a gap of 6.92 eV, with the Fermi level within 0.05 eV of its upper edge. But PBE puts europium's filled 4f states too high, which often closes a gap, and makes what is said of the two spins unreliable. The electrons here nearly fill whole bands, so the real crystal may well be a semiconductor."], "on_the_method": {"caveats": ["The density of states at the Fermi level, averaged over about 0.1 eV, is 0.15 per eV per atom. Its spin polarisation is 97%, in favour of the majority spin. It is on the verge of being a half-metal, and isn't counted as one: the minority spin has a gap of 6.92 eV, with the Fermi level within 0.05 eV of its upper edge. But PBE puts europium's filled 4f states too high, which often closes a gap, and makes what is said of the two spins unreliable."]}}, "run_times": {"this_calculation": ["PBE+D3 single point, 17 runs (spin-polarised): from 2 s (3 atoms, 6×6×6 k-mesh) to 27 s (6 atoms, 2,048 k-points) on 4 vCPUs (AMD EPYC), summing to 88 s.", "PBE+D3 single point (12 atoms, 1,024 k-points, spin-polarised): 15 s on 16 vCPUs (AMD EPYC).", "PBE+D3 relaxation, 2 runs (3 atoms, spin-polarised, 4 steps): 10 s (9×9×9 k-mesh) and 25 s (16×16×16 k-mesh) on 4 vCPUs (AMD EPYC).", "PBE+D3 single point with band energies, 4 runs (3 atoms, 16×16×16 k-mesh, spin-polarised): from 7 s (bands at 8 k-points) to 18 s (bands at 468 k-points) on 4 vCPUs (AMD EPYC), summing to 46 s.", "s-dftd3, D3 dispersion energies at several volumes (3 atoms): 1 s on 4 vCPUs (AMD EPYC).", "Together these used 15 vCPU-minutes."]}}